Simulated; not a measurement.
{"formula": "CaGaO(BO3)", "space_group": "Ccc2", "property": "point defect", "of": {"defect": "Tm on Ca's site"}, "method": {"name": "HSE06 supercell at one k-point, with the atoms held where r²SCAN left them after a search in PBEsol, and corrected for its size, with the 4f electrons of Tm held in the core, as many as Tm³⁺ has", "program": "VASP 6.6.1, with our DFT code for the band gap and the permittivities, and pydefect 0.10.1 for the correction", "known_error": "This sort of defect wasn't checked systematically, but donors' levels deeper than 0.1 eV were 0.3 eV from measured ones on average, and anion vacancies' 0.5 eV; any level at which the 4f shell of Tm gains or loses an electron is missing, and so is any charge that needs one."}, "notes": ["Charges from +1 to −1 were calculated, in a supercell of 84 atoms whose images lie 10.2 Å apart. There, at one mean-value k-point, away from Γ, VASP relaxed eleven defect structures with PBEsol, and then, with r²SCAN, the best at each charge that the defect held. A relaxation stops, often at its first step in the second functional, once it is predicted to gain under 4 meV more in the first or 8 meV in the second, and that gain is counted. One that runs out of steps may have up to 50 meV left. The size correction (after Kumagai and Oba) uses a static permittivity of 5.7 to 8.0 by axis.", "This Tm has its usual valence at a charge of +1, so at −1 the last electrons may be trapped on the host's atoms beside it. Only the nearest neighbours are listed, so longer bonds may be left out.", "The remaining notes are on the crystal's structure and ground state.", "The gap in r²SCAN is typically 20 to 30% too narrow, by our tests."], "caution": "Some of these results are doubtful; see the notes after them.", "structure": {"cell": {"a": 8.302, "b": 15.485, "c": 5.846}, "sites": [["Ca", "8d", 0.1421, 0.0909, 0], ["Ga", "8d", 0.0178, 0.2941, 0.2731], ["B", "8d", 0.24, 0.3917, 0.5401], ["O", "8d", 0.0368, 0.2288, 0.0182], ["O", "8d", 0.129, 0.0569, 0.5735], ["O", "8d", 0.1528, 0.3701, 0.7333], ["O", "8d", 0.1971, 0.3641, 0.3229]], "relaxed_in": "r²SCAN", "starting_structure": "a measured one from the Crystallography Open Database"}, "values": {"host_band_gap_eV": 5.86, "stable_charges": null, "transition_levels": [{"charges": "+1/-1", "above_valence_band_eV": null, "below_conduction_band_eV": null}]}, "ground_state": {"method": "r²SCAN", "program": "our DFT code", "energy_above_hull_meV_per_atom": 10, "magnetic_order": "none"}, "notes_on_the_results": {"notes": ["VASP then ran HSE06 on three of the defect's structures and on the perfect cell, with the atoms held. Those are the states that were stable in r²SCAN or might become so, and the hybrid hasn't tested any other charge. The valence-band top is the perfect cell's highest level, moved by r²SCAN's step from its k-point to the true top, and the gap of 5.9 eV is HSE06's by our DFT code.", "As the Fermi level rises through the gap, the defect's charge seems to go from +1 to −1. (+1/−1) isn't settled: at a charge of 0, the study in r²SCAN, with self-interaction taken out, traps its electron, and the hybrid binds it less than that study does, and by under 0.6 eV if at all, on a structure from that study. Whatever that state's energy, the charges +1 and −1 cross 5.52 eV above the valence-band top and 0.33 eV below the conduction-band bottom, so the donor level is at least that deep. The charge of −1 may not be stable at all, since the state at a charge of 0 may lie lower.", "Counting from the valence-band top, the study from r²SCAN's energies, in the same gap, has (+1/0) at 5.24 eV; (0/−1) unsettled at 5.48 eV. That study's energy at a charge of 0 isn't plain r²SCAN's, whose self-interaction tends to spread a carrier. The trapped electron's energy is taken from its orbital, as calculated in the same structure without that carrier. Not all of that study's levels are settled.", "At a charge of +1, it has 6 O at 2.20 to 2.34 Å, where Ca had 6 O at 2.31 to 2.55 Å. At a charge of −1, it has 6 O at 2.18 to 2.35 Å, where Ca had 6 O at 2.31 to 2.55 Å, and one Ga atom has moved 1.3 Å off its site.", "With self-interaction taken out, the study in r²SCAN traps an electron 0.62 eV from the conduction-band bottom, at a charge of 0. Methods can differ by half an eV or more on such a carrier, even on one structure.", "The 4f electrons of Tm are held in the core, so any band edge, level or trapping that they would bring is left out. At a charge of −1 the extra electrons spread widely from each of the search's usual starting structures that settled in PBEsol, whose conduction band lies too low. So four distorted starting structures were relaxed again at a k-point where that band lies 0.61 eV higher. The lowest structure that kept those electrons localised was relaxed in r²SCAN at the usual k-point, and kept them there too.", "These further numbers aren't settled. A state at a charge of 0 isn't counted, since a carrier is bound less than in r²SCAN with its self-interaction taken out. If it is counted, then by HSE06's own states, at +1, 0 and −1, (+1/0) lies 0.23 eV inside the conduction band.", "HSE06 often makes so wide a gap too narrow, by a few tenths of an eV or, in the widest, by over 2 eV, so levels may lie further from one edge or both than is given, and one just inside the true gap may be missed."]}, "run_times": {"this_property": ["Our DFT code, r²SCAN single point (28 atoms, 24 k-points): 9 s on 4 vCPUs (Intel Xeon 6975P-C).", "Our DFT code, HSE06 single point with band energies (28 atoms, 24 k-points, bands at 1 k-point): 1.7 min on 16 vCPUs (AMD EPYC).", "Our DFT code, r²SCAN single point with band energies (28 atoms, 48 k-points, bands at 4 k-points): 30 s on 4 vCPUs (AMD EPYC).", "Our DFT code, r²SCAN DFPT Γ-point phonons, permittivity and Born charges with their ground state (28 atoms, 24 k-points, further k-points of its own for the field's response): 82 s on 16 vCPUs (AMD EPYC).", "pydefect, finite-size charge corrections, 19 runs: 2 to 4 s each on 4 vCPUs, summing to 52 s.", "Its runs, timed or not, include those on the perfect crystal, and the semilocal search for the defect's structures."]}}